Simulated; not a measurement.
{"formula": "Ba2Y2O5", "space_group": "C2/m", "property": "dielectric response", "method": {"name": "r²SCAN perturbation theory, at 0 K", "program": "dft", "known_error": "In our tests against measurements, in r²SCAN, electronic permittivities of main-group and closed-shell compounds were typically 4% too high (65 crystals), and static ones under 20 were 4% off (85, mostly measured at room temperature)."}, "notes": ["The indices and the reflectance, at normal incidence, hold well below the gap and above the vibrations, and the polarisability is by Clausius and Mossotti's relation. A single permittivity is a mean over directions, and the single index and the reflectance follow from the mean electronic permittivity. The principal indices are listed lowest first, and the birefringence is their spread.", "Tensors have x along a and y in the plane of a and b, and a Born tensor is that of the atom at its site's listed position, with a row for each direction of the field. An element's sites are numbered in the structure's order.", "The listed frequencies are harmonic, at Γ and transverse, with each degenerate set given once. Stability away from Γ wasn't calculated.", "The remaining notes are on the crystal's structure and ground state.", "The gap in r²SCAN is typically 20 to 30% too narrow, by our tests."], "caution": "The crystal's structure or ground state is in some doubt; see the notes after the results.", "structure": {"cell": {"a": 12.346, "b": 4.299, "c": 7.082, "beta": 123.71}, "sites": [["Ba", "4i", 0.3702, 0, 0.0214], ["Y", "4i", 0.1125, 0, 0.4132], ["O", "2a", 0, 0, 0], ["O", "4i", 0.1133, 0, 0.7265], ["O", "4i", 0.3442, 0, 0.6188]], "relaxed_in": "r²SCAN", "starting_structure": "a calculated one from the Alexandria database"}, "values": {"static_permittivity": 16.6, "electronic_permittivity": 3.91, "ionic_permittivity": 12.7, "refractive_index": 1.98, "principal_refractive_indices": [1.968, 1.977, 1.99], "birefringence": 0.022, "reflectance_below_the_gap": 0.108, "electronic_polarisability_Å3_per_formula_unit": 18.4, "static_permittivity_tensor": [[17.7, 0, 2.0], [0, 13.9, 0], [2.0, 0, 18.1]], "electronic_permittivity_tensor": [[3.89, 0, 0.02], [0, 3.96, 0], [0.02, 0, 3.89]], "born_charges_e": [{"site": "Ba", "mean": 2.67, "tensor": [[2.66, 0, 0], [0, 2.79, 0], [-0.01, 0, 2.57]]}, {"site": "Y", "mean": 3.6, "tensor": [[3.51, 0, 0.04], [0, 3.56, 0], [0.06, 0, 3.74]]}, {"site": "O1", "mean": -2.58, "tensor": [[-2.12, 0, 0.36], [0, -2.86, 0], [0.22, 0, -2.76]]}, {"site": "O2", "mean": -2.51, "tensor": [[-2.89, 0, 0.09], [0, -1.85, 0], [0.19, 0, -2.8]]}, {"site": "O3", "mean": -2.47, "tensor": [[-2.22, 0, -0.31], [0, -3.07, 0], [-0.35, 0, -2.13]]}], "infrared_active_frequencies_cm-1": [88, 127, 181, 206, 246, 250, 281, 281, 332, 358, 397, 511], "permittivity_that_each_adds": [0.9, 0.71, 1.74, 1.72, 3.4, 0.32, 0.93, 1.62, 0.31, 0.3, 0.66, 0.05], "other_optical_frequencies_cm-1": [86, 101, 134, 174, 197, 202, 213, 287, 354, 372, 464, 482], "highest_polar_longitudinal_frequency_cm-1": 562}, "ground_state": {"method": "r²SCAN", "program": "dft", "energy_above_hull_meV_per_atom": 56, "magnetic_order": "none"}, "notes_on_the_results": {"notes": ["Of the 12.7 that the ions add to the mean permittivity, 3.40 comes from the vibration at 246 cm⁻¹ (kinetic energy 71% O and 27% Y), 1.74 from that at 181 cm⁻¹ (43% Ba, 37% O and 20% Y) and 1.72 from that at 206 cm⁻¹ (73% O and 23% Y). The lowest vibration that adds 0.1 or more is at 88 cm⁻¹ (46% Ba, 43% Y and 11% O), and adds 0.90. The polar vibrations' mean frequency, weighted by what each adds and taken over inverse squares, is 188 cm⁻¹.", "The lowest optical vibration's kinetic energy is 91% Ba, and the highest one's 99% O.", "The structure's symmetry forbids piezoelectricity.", "The remaining notes are on the crystal's structure and ground state.", "Another structure of this formula, one built by analogy in space group Pbam, lies 5 meV per atom below the crystal."]}, "run_times": {"this_property": ["r²SCAN DFPT Γ-point phonons, permittivity and Born charges with their ground state (9 atoms, 72 k-points, further k-points of its own for the field's response): 19 s on 16 vCPUs (AMD EPYC)."]}}